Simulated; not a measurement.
{"material": "amorphous La₂O₃", "defect": "Hf in place of La", "method": "These results are calculated by density functional theory, in the hybrid HSE06 unless a key names another functional. The film is modelled by 6 periodic cells, with no surface, which were chosen from 9 for a low energy and a wide gap. First the learned potential PET-MAD-S 1.6 quenched them from the melt at about 400 K/ps, with springs to keep hot anions from pairing. r²SCAN then aged each by keeping whichever of over 100 local disturbances lowered it, and r²SCAN+rVV10 relaxed it to zero stress. Plain r²SCAN then relaxed its atoms once more. Each site is a random La atom of a cell. The film only relaxes about the defect, and isn't melted or annealed with it, so an impurity that was there during growth may be bonded otherwise. Our plane-wave PAW DFT code relaxed each charge at fixed volume and spin, first in r²SCAN (500 eV) from distorted starts and from the neighbouring charges' structures, and then in HSE06 (450 eV) from the best of those, at Γ. Spin–orbit coupling and zero-point motion are left out. Charged cells have Kumagai and Oba's correction, and vertical levels that of Gake et al., both in our own code, with the film's dielectric constants from perturbation theory in r²SCAN, at Γ in one to three of its cells.", "known_error": "In our tests, mostly on vacancies, H and main-group guests in oxides and nitrides, a site's thermodynamic level in HSE06 moved by 0.05 eV in VASP at the same structures (root mean square), by 0.2 in a cell four times as large, and by 0.2 with 60% more starts, which moved a mean of six sites by 0.1. Most hardly moved, and a few by 1 eV or more. Those starts moved HSE06's vertical levels by 0.4 eV, and formation energies in both HSE06 and r²SCAN by 0.2, apart from two sites in Si₃N₄. Where we compared them, HSE06's gaps of such cells lay from about 1.5 eV under measured ones (SiO₂ and AlN) to about 1 over (Nb₂O₅), so whether a level near an edge is in a real film's gap isn't settled.", "check_against_measurements": "In HSE06, eleven vertical levels in amorphous oxides were 0.9 eV from measured absorption, photoemission and detrapping energies (root mean square), which misses our bar of 0.6, though an absorption also has the attraction that these leave out. The error in a change was 1.2 eV, against 2.1 for predicting none. HSE06's thermodynamic levels in two silicate glasses failed against redox potentials in melts: under 80% of pairs were in order, and changes were worse than predicting none. A melt compensates each charge and these cells don't, and the errors follow the defect's charge, by about 1 eV for each unit.", "definitions": "A level is the Fermi level at which two relaxed charges are equal in energy, whatever barrier lies between them. A vertical level keeps the atoms of its first charge, and has no attraction between electron and hole. Each method's edges are its own highest filled and lowest empty levels of the same cell with nothing added. They can be tail states, and they and the film's own traps can lie on the miscoordinated atoms that a fast quench leaves. U is the level at which a charge gains an electron less that at which it loses one. It is given only at sites where every carrier is on or beside the defect, and the spin on the Hf changes in both steps with no bond between anions made or broken, so its mean needn't be the difference of the mean levels. A carrier counts as spread if under about half of it lies in a sphere of 15 atoms' volume. So small a cell can't hold a shallow, hydrogen-like state. A state with no unpaired electron is spin-restricted. Each method has its own state of each charge, which is the lowest that it found, except that one with a spread carrier has to be 0.7 eV lower to count, and one with a carrier trapped elsewhere 0.5 eV. Charges that weren't tried can be lower, as the film itself can trap further carriers. A bond is any contact within 0.45 Å of the covalent radii's sum that no third atom bridges at over 80°. Formation energies have the Fermi level at the method's own valence edge, and exchange atoms with hcp Hf and double hcp La. They leave out what the glass itself gained, where undoing the defect shows a gain. If the Hf held all the change, its formal valence would be the charge plus 3. An atom's spin or share is that in its Voronoi cell.", "charges_tried": ["+1", "0", "−1"], "site": "3 of 6", "place_angstrom": [8.24, 8.17, 2.29], "bonds_of_the_La_that_was_there_in_r2scan": "O at 2.37, O at 2.38, O at 2.42, O at 2.44, O at 2.47, O at 2.58 Å", "the_host_cells_atoms_by_number_of_bonds_in_r2scan": {"La": {"5": 4, "6": 26, "7": 11, "8": 1}, "O": {"3": 3, "4": 49, "5": 10, "6": 1}}, "structure_before_relaxing_made_from_the_r2scan_host": {"lattice_angstrom": [[12.016, 0.162, -0.108], [0.164, 12.496, -0.089], [-0.107, -0.09, 12.37]], "positions_angstrom": {"La1": [8.09, 1.04, 2.44], "La2": [10.42, 8.41, 5.29], "La3": [-0.1, 2.39, 2.33], "La4": [3.98, 11.62, 10.92], "La5": [6.99, 3.82, 8.95], "La6": [6.84, 1.63, 11.67], "La7": [10.46, 0.33, 5.22], "La8": [6.87, 6.96, 11.58], "La9": [6.95, 2.65, 5.37], "La10": [9.88, 7.03, 9.17], "La11": [1.73, 8.96, 7.64], "La12": [0.61, 5.46, 6.5], "La13": [4.09, 5.59, 7.23], "La14": [5.44, 10.59, 2.0], "La15": [4.31, 4.54, 11.42], "La16": [10.5, 10.83, 1.85], "La17": [5.06, 8.24, 4.88], "La18": [2.74, 5.06, 3.24], "La19": [1.53, 2.1, 5.25], "La20": [10.28, 0.56, 11.14], "La21": [1.36, 2.12, 11.33], "La22": [0.82, 9.83, 11.17], "La23": [10.09, 4.97, 3.71], "La24": [1.81, 8.53, 3.94], "La25": [10.39, 3.1, 8.25], "La26": [7.29, 0.26, 8.06], "La27": [10.23, 10.38, 8.37], "La28": [7.69, 10.49, 11.68], "La29": [0.91, -0.04, 8.38], "La30": [6.61, 9.13, 8.41], "La31": [4.17, 1.62, 1.96], "La32": [3.94, 2.12, 8.11], "La33": [3.46, 7.8, 0.71], "La34": [1.84, 11.6, 1.88], "La35": [6.62, 4.45, 1.97], "La36": [7.77, 6.21, 6.21], "La37": [7.89, 10.69, 4.97], "La38": [4.38, 11.75, 5.57], "La39": [9.56, 4.2, 12.11], "La40": [11.58, 7.22, 1.03], "La41": [1.01, 6.06, 10.17], "O42": [9.82, 9.05, 0.65], "O43": [1.26, 7.61, 11.94], "O44": [11.86, 8.51, 9.18], "O45": [8.92, 2.59, 10.29], "O46": [5.72, 7.41, 7.06], "O47": [6.34, 10.86, 6.94], "O48": [0.58, 9.56, 2.28], "O49": [10.22, 6.06, 5.81], "O50": [6.15, 2.35, 3.12], "O51": [3.91, 8.79, 2.81], "O52": [0.32, 0.38, 3.64], "O53": [2.62, 3.73, 6.58], "O54": [11.26, 2.4, 12.38], "O55": [11.62, 11.53, 9.78], "O56": [3.37, 6.47, 4.98], "O57": [8.02, 0.51, 4.67], "O58": [4.53, 4.22, 9.1], "O59": [2.13, 6.62, 8.14], "O60": [2.72, 0.95, 9.76], "O61": [5.93, 1.59, 9.54], "O62": [8.09, 8.43, 10.17], "O63": [5.25, 2.86, 0.33], "O64": [6.81, 4.64, 11.18], "O65": [5.87, 10.48, 10.16], "O66": [5.72, 10.38, 4.26], "O67": [11.59, 5.16, 8.44], "O68": [8.32, 2.35, 7.31], "O69": [7.88, 10.73, 2.4], "O70": [11.08, 4.86, 1.6], "O71": [0.34, 4.13, 4.52], "O72": [11.8, 1.82, 9.55], "O73": [8.12, 6.11, 1.14], "O74": [1.67, 6.81, 2.33], "O75": [3.26, 9.58, 5.79], "O76": [7.74, 4.77, 4.2], "O77": [6.17, 4.46, 6.73], "O78": [0.59, 7.74, 5.82], "O79": [8.89, 12.37, 12.69], "O80": [10.71, 6.13, 11.22], "O81": [5.46, 1.21, 6.56], "O82": [3.86, 12.18, 3.16], "O83": [8.54, 5.4, 8.36], "O84": [1.99, 4.29, 11.29], "O85": [2.57, 0.61, 6.73], "O86": [9.27, 11.73, 6.82], "O87": [14.35, 10.63, 9.37], "O88": [2.57, 0.74, 0.43], "O89": [5.75, -0.14, 0.42], "O90": [3.02, 10.16, 12.54], "O91": [4.43, 5.47, 1.65], "O92": [7.6, 8.12, 4.58], "O93": [12.02, 11.83, 0.25], "O94": [8.65, 11.66, 9.81], "O95": [4.6, 6.82, 11.29], "O96": [10.21, 10.54, 4.2], "O97": [9.96, 2.22, 3.42], "O98": [6.44, 8.77, 0.72], "O99": [10.35, 7.37, 3.17], "O100": [0.09, 10.6, 7.09], "O101": [2.34, 2.74, 2.95], "O102": [8.15, 2.97, 0.99], "O103": [11.69, 1.76, 6.62], "O104": [8.92, 8.48, 7.31], "Hf105": [8.24, 8.17, 2.29]}}, "gap_in_hse06_ev": 4.67, "gap_in_r2scan_ev": 3.67, "levels": [{"charges": "+1/0", "above_valence_edge_in_hse06_ev": 4.11, "below_conduction_edge_in_hse06_ev": 0.55, "above_valence_edge_in_r2scan_ev": 3.31, "notes_on_hse06": ["Here a carrier lies mainly on the film's atoms beyond the defect's first neighbours at charge 0, in a trap that the film has anyway or that the defect made."]}, {"charges": "0/−1", "above_valence_edge_in_hse06_ev": 4.4, "below_conduction_edge_in_hse06_ev": 0.27, "above_valence_edge_in_r2scan_ev": 3.64, "notes_on_hse06": ["Here a carrier lies mainly on the film's atoms beyond the defect's first neighbours at charge 0 and −1, in a trap that the film has anyway or that the defect made."]}], "states_in_hse06": [{"charge": "+1", "unpaired_electrons": 0, "lowest_of_the_charges_tried_at_fermi_levels": "below 4.11 eV", "formation_energy_in_r2scan_ev": -3.02, "correction_included_in_hse06_ev": 0.05, "bonds_of_the_added_Hf": "O at 2.07, O at 2.09, O at 2.13, O at 2.15, O at 2.16, O at 2.17 Å", "unpaired_electrons_tried_in_either_method": [0], "starts": {"HSE06": 1, "r²SCAN": 9}, "largest_force_ev_per_angstrom": 0.01, "relaxed_positions_of_atoms_that_moved_over_0.15_angstrom": {"La1": [8.38, 1.33, 2.46], "La3": [0.16, 2.45, 2.31], "La4": [4.09, 11.45, 10.77], "La7": [10.62, 0.14, 5.35], "La19": [1.53, 2.19, 5.39], "La30": [6.68, 9.05, 8.3], "La31": [4.14, 1.69, 2.11], "O42": [9.59, 8.93, 0.72], "O46": [5.77, 7.37, 6.92], "O57": [8.22, 0.51, 4.6], "O65": [5.9, 10.3, 10.09], "O69": [8.0, 10.35, 2.49], "O73": [7.96, 6.36, 1.37], "O88": [2.06, 1.23, 0.95], "O89": [5.77, -0.36, 0.21], "O92": [7.53, 8.04, 4.19], "O93": [11.95, 11.67, 0.21], "O97": [10.12, 2.5, 3.29], "O98": [6.59, 8.73, 0.9], "O99": [10.08, 7.53, 3.03], "O100": [0.06, 10.76, 7.04], "O101": [2.57, 2.83, 3.31], "O102": [8.09, 3.11, 0.98]}}, {"charge": "0", "unpaired_electrons": 1, "carriers": "some trapped elsewhere in the film", "lowest_of_the_charges_tried_at_fermi_levels": "above 4.11 eV and below 4.40 eV", "formation_energy_in_r2scan_ev": 0.29, "bonds_of_the_added_Hf": "O at 2.06, O at 2.09, O at 2.13, O at 2.15, O at 2.16, O at 2.18 Å", "atoms_with_most_spin": [{"atom": "La18", "spin": 0.17, "from_the_added_atom_angstrom": 6.3, "bonds": "O at 2.29, O at 2.30, O at 2.33, O at 2.36, O at 2.92 Å"}, {"atom": "La35", "spin": 0.15, "from_the_added_atom_angstrom": 4.0, "bonds": "O at 2.38, O at 2.38, O at 2.46, O at 2.47, O at 2.49, O at 2.95 Å"}, {"atom": "La17", "spin": 0.12, "from_the_added_atom_angstrom": 4.1, "bonds": "O at 2.35, O at 2.39, O at 2.41, O at 2.50, O at 2.52, O at 2.61 Å"}], "unpaired_electrons_tried_in_either_method": [1], "starts": {"HSE06": 3, "r²SCAN": 9}, "largest_force_ev_per_angstrom": 0.009, "relaxed_positions_of_atoms_that_moved_over_0.15_angstrom": {"La1": [8.38, 1.34, 2.46], "La2": [10.27, 8.37, 5.19], "La3": [0.19, 2.44, 2.31], "La4": [4.09, 11.46, 10.77], "La7": [10.6, 0.17, 5.33], "La18": [2.85, 5.16, 3.34], "La19": [1.53, 2.2, 5.39], "La30": [6.68, 9.04, 8.3], "La31": [4.13, 1.69, 2.12], "La35": [6.55, 4.55, 2.15], "La36": [7.72, 6.06, 6.12], "O42": [9.56, 8.93, 0.71], "O46": [5.75, 7.37, 6.91], "O56": [3.09, 6.64, 5.08], "O57": [8.19, 0.52, 4.6], "O63": [5.1, 2.77, 0.3], "O65": [5.91, 10.32, 10.08], "O69": [7.98, 10.36, 2.49], "O73": [7.92, 6.36, 1.42], "O76": [7.87, 4.55, 4.26], "O78": [0.44, 7.86, 5.82], "O88": [2.05, 1.2, 0.96], "O89": [5.77, -0.37, 0.22], "O92": [7.59, 8.08, 4.22], "O93": [11.95, 11.68, 0.22], "O97": [10.17, 2.45, 3.31], "O98": [6.57, 8.73, 0.91], "O99": [10.08, 7.54, 3.01], "O100": [0.07, 10.79, 7.07], "O101": [2.53, 2.85, 3.29], "O102": [8.09, 3.14, 1.02]}}, {"charge": "−1", "unpaired_electrons": 2, "carriers": "some trapped elsewhere in the film", "lowest_of_the_charges_tried_at_fermi_levels": "above 4.40 eV", "formation_energy_in_r2scan_ev": 3.94, "correction_included_in_hse06_ev": 0.06, "bonds_of_the_added_Hf": "O at 2.06, O at 2.09, O at 2.12, O at 2.15, O at 2.16, O at 2.17 Å", "atoms_with_most_spin": [{"atom": "La16", "spin": 0.27, "from_the_added_atom_angstrom": 3.3, "bonds": "O at 2.35, O at 2.38, O at 2.39, O at 2.44, O at 2.58, O at 3.03, O at 3.13 Å"}, {"atom": "La1", "spin": 0.22, "from_the_added_atom_angstrom": 5.6, "bonds": "O at 2.32, O at 2.33, O at 2.34, O at 2.46, O at 2.54 Å"}, {"atom": "La18", "spin": 0.17, "from_the_added_atom_angstrom": 6.2, "bonds": "O at 2.30, O at 2.31, O at 2.31, O at 2.36, O at 2.89 Å"}, {"atom": "La35", "spin": 0.14, "from_the_added_atom_angstrom": 4.0, "bonds": "O at 2.38, O at 2.40, O at 2.44, O at 2.48, O at 2.50, O at 2.86 Å"}], "other_minima": [{"uncorrected_energy_over_this_in_hse06_ev": 0.03, "unpaired_electrons": 0}, {"uncorrected_energy_over_this_in_hse06_ev": 0.16, "unpaired_electrons": 2}], "unpaired_electrons_tried_in_either_method": [0, 2], "starts": {"HSE06": 4, "r²SCAN": 13}, "largest_force_ev_per_angstrom": 0.02, "relaxed_positions_of_atoms_that_moved_over_0.15_angstrom": {"La1": [8.41, 1.29, 2.43], "La2": [10.28, 8.36, 5.17], "La3": [0.17, 2.39, 2.31], "La4": [4.07, 11.44, 10.79], "La16": [10.43, 10.64, 1.9], "La18": [2.84, 5.16, 3.33], "La35": [6.53, 4.54, 2.13], "La36": [7.72, 6.06, 6.11], "O42": [9.35, 8.96, 0.59], "O48": [0.56, 9.63, 2.44], "O52": [0.56, 0.52, 3.76], "O53": [2.65, 3.76, 6.73], "O56": [3.09, 6.62, 5.1], "O62": [8.06, 8.28, 10.08], "O65": [5.87, 10.26, 10.14], "O69": [7.94, 10.37, 2.48], "O73": [7.93, 6.35, 1.42], "O76": [7.86, 4.55, 4.25], "O78": [0.44, 7.83, 5.84], "O79": [8.67, 12.45, 12.61], "O88": [2.01, 1.2, 0.93], "O89": [5.65, -0.3, 0.26], "O91": [4.34, 5.51, 1.54], "O92": [7.6, 8.06, 4.23], "O93": [11.9, 11.6, 0.21], "O97": [10.16, 2.44, 3.43], "O98": [6.44, 8.67, 0.99], "O99": [10.1, 7.69, 2.92], "O101": [2.54, 2.87, 3.24], "O102": [8.11, 3.13, 1.02]}}]}